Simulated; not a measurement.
{"formula": "SrCu5", "space_group": "P6/mmm", "property": "surface energy and work function", "of": {"face": "(1 0 -1 1)", "terminations": ["half a plane of Cu, with Cu at 0.50 Å and Cu at 1.00 Å beneath it as cut", "half a plane of Cu, with SrCu2 at 1.00 Å beneath it as cut"]}, "method": {"name": "r²SCAN on a slab", "program": "dft", "known_error": "In our r²SCAN tests, work functions were 0.2 eV too low on average and up to 0.7 (37 faces of 16 crystals), and five elements' mean surface energies within 21% of measurement; compounds' are untested."}, "notes": ["The surface stress is rough: in our test on one face of a metal, it went from 0.8 to 1.9 N/m with the mesh and the thickness.", "The cut leaves half of one plane on each side, and a face that ends in a whole plane can have very different values.", "The cut breaks 30.2 Cu–Cu (2.50 to 3.01 Å) and 27.0 Sr–Cu (3.01 to 3.28 Å) bonds per nm², for the two new faces together.", "The slab's two sides differ, so its energy and stress are their means, and any pair of numbers is in the order of the terminations.", "The slab is bare and stoichiometric. A learned potential (PET-OMat) chose its cut and starting positions, from which r²SCAN relaxed it, with its middle held. A reconstruction may have been missed, and no other thickness was tried."], "values": {"mean_surface_energy_J_per_m2": 1.21, "work_function_eV": [4.09, 2.98], "mean_tensile_surface_stress_averaged_over_directions_N_per_m": 1.3, "outer_atoms_move_out_from_slab_middle_A": [{"Cu": -0.2}, {"Cu": -0.25}]}, "structure": {"cell": {"a": 5.222, "c": 3.979}, "sites": [["Sr", "1a", 0, 0, 0], ["Cu", "2c", "1/3", "2/3", 0], ["Cu", "3g", 0.5, 0, 0.5]], "relaxed_in": "r²SCAN", "starting_structure": "a measured one from the Crystallography Open Database", "slab": {"atoms": 60, "thickness_A": 14.9, "surface_cell": {"a": 6.57, "b": 9.88, "gamma": 75.9}}}, "ground_state": {"method": "r²SCAN", "program": "dft", "energy_above_hull_meV_per_atom": 0, "magnetic_order": "none"}, "notes_on_the_results": {"notes": ["Another cut of this face gives 1.23 J/m², as the mean of its two sides.", "Another cut of this face gives 1.23 J/m²."]}, "run_times": {"this_property": ["The learned potential PET-OMat, first guess at the structure, which DFT may not use (6 atoms): 7 s on 4 vCPUs (AMD EPYC).", "The learned potential PET-OMat, screening and relaxations of candidate slabs, 3 runs (at most 112 atoms): from 38 s (1 face) to 2.9 min (12 faces) on 16 vCPUs (AMD EPYC), summing to 4.4 min.", "r²SCAN relaxation in a fixed cell, 5 runs (cell with vacuum): from 24 s (18 atoms, 70 k-points, 4 steps) to 3.3 min (60 atoms, 24 k-points, 4 steps) on 16 vCPUs (AMD EPYC), summing to 7.4 min.", "r²SCAN single point, 6 runs: from 21 s (24 atoms, 121 k-points, cell with vacuum) to 4.0 min (60 atoms, 54 k-points, cell with vacuum) on 16 vCPUs (AMD EPYC), summing to 10 min.", "r²SCAN single point, 3 runs (6 atoms): from 15 s (2,057 k-points) to 46 s (2,310 k-points) on 4 vCPUs (AMD EPYC), summing to 97 s.", "Together these used 6.0 vCPU-hours.", "These runs were for 5 cuts of its faces together."]}}